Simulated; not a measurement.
{"title": "Selective deposition: Ru(tmm)(CO)₃ [tricarbonyl(trimethylenemethane)ruthenium] on a layer of the inhibitor EtOH [ethanol] on bare Cu(111)", "layer": {"each_molecule_binds_by": "EtOH → C₂H₅O* + ½ H₂", "molecules_in_the_full_cell": 7, "molecules_per_nm2": 4.7, "note": "The layer is taken as given here, whether or not it would form and last at a process's temperature."}, "notation": "A star marks what is bound to the surface, and an inhibitor's group is written as its formula in square brackets.", "series": [{"series": "Selective deposition: Ru(tmm)(CO)₃ [tricarbonyl(trimethylenemethane)ruthenium] on a layer of EtOH [ethanol] on each surface", "what_changes": "the surface"}, {"series": "Selective deposition: each precursor on a layer of EtOH [ethanol] on bare Cu(111)", "what_changes": "the precursor"}, {"series": "Selective deposition: Ru(tmm)(CO)₃ [tricarbonyl(trimethylenemethane)ruthenium] on a layer of each inhibitor on bare Cu(111)", "what_changes": "the inhibitor"}], "method": {"slab": "The slab was cut from the bulk crystal, with 4 atomic layers. The lowest 2 are held at the bulk's places. Its pattern was then repeated in a wider cell. Learned potentials proposed the layer's packing. For this record DFT relaxed all but the 54 held atoms of the slab's 164 (Cu₁₀₈C₁₄H₃₅O₇), in a periodic cell of 13.08 by 13.08 Å at 120° (1.48 nm²) that is 27.5 Å high. Those atoms and that height are the full layer's.", "dft": "Plane-wave PAW DFT, with a cutoff of 540 eV (around which the plane waves fade out), a 2×2 mesh of k-points shifted from Γ by 0.5 and 0.5 of a step, Gaussian smearing of 0.2 eV and a dipole correction. Each gas is one molecule in a box, at the same cutoff. Structures were converged on r²SCAN+rVV10's own forces, to 0.05 eV/Å, or at worst 0.1, unless a doubt says otherwise, by our optimiser, in which a learned potential only chooses the next point. Each energy is then a single point with a search for lower electronic states, magnetic ones included. The values in optB88-vdW and rev-vdW-DF2 are such single points on r²SCAN+rVV10's structures, and not those methods' own minima or saddles.", "search": "The structures were proposed by the potential PET-MAD (PET-MAD-S 1.6, learned from r²SCAN without spin), with D3(BJ) added. For binding, the whole precursor was dropped on the layer from up to 30 starts, and the lowest were briefly annealed with the layer. A reaction's own start counts as bound too, unless the potential's way in to it has a hump that would hinder it. A lower start behind such a hump is noted, or listed as a reaction if it binds by over 1.8 eV. Each search's energies count from the lowest, in DFT, of a few forms of the layer alone, among them any lower one that it had itself made. These reactions were searched, unless a note says otherwise: up to three sorts with the face itself, at the roomiest places that the layer leaves, and the likeliest of a few sorts of attack on the inhibitor. For each, the precursor was lowered into the layer from up to 30 starts, held with its bonds half made, and annealed. The lowest structures were climbed to saddles, or scanned along those bonds. Where the top was low, the precursor was also drawn back out by stages, to look for a higher point on its way in. DFT then converged the best path's top and its products, but didn't follow the path between them. A saddle has a negative curvature in DFT along the reacting bonds, and may have soft unstable motions besides. Where none was reached, the top is a structure that springs held, without the springs' energy, which can lie above or below the true saddle. Where the way in has a top too, the values are for the one whose free energy at 500 K is estimated to be higher, and each rate takes whichever is higher by its own method and temperature. A second learned potential also annealed some of the best structures, and its structure is used where DFT found that clearly lower. A lower pose or path, or another reaction altogether, may exist.", "states": "All of these are r²SCAN+rVV10's, unless a key names another method. An atom's number is its place in the cell, and a bonded neighbour is any atom within about 1.3 times the sum of the covalent radii, which at a saddle can be a mere contact. Energies count from the surface before the step, with any arriving gas far away. The dipole is the whole cell's, and is positive where its positive end is on top. The room above a site is the mean distance to the inhibitors' nearest heavy atom from points 1.5, 3 and 4.5 Å above it, each counted up to 6 Å. Positions are those of the precursor and the atoms that hold it, with the vacuum along +z.", "rates": "Rates are by transition-state theory, from each named method's energies on r²SCAN+rVV10's structures, with a value for each temperature. The spread is the range of the methods' logarithms. rev-vdW-DF2 and optB88-vdW are close kin, so their agreement shows little. Gases are ideal, with their translation, rigid rotation, symmetry number and spin. Estimated vibrations come from a rule of ours, which turns a gas's rigid motions into soft vibrations and is fitted to calculated ones, so their prefactors are only typical ones. On 919 calculated states, most of them outside that fit, it misses the free energy's thermal part by 12% on average (about 13-fold in a rate at 280 °C), and by far more with bulky ligands, so it's shifted to match a like calculated state where there is one. For a bulky precursor that is bonded or reacting on an insulator's layer, that shift instead comes from fits of ours to how tightly its structure is held, made on about 4,000 calculated states. With each face left out in turn, they miss those states' thermal part by 5% on average (about threefold in a rate at 250 °C). They're less sure in the most crowded states, and at a top that is no saddle. On a conductor's layer the same fits are used, and are less sure, since they were made on insulators. They're corrected there by half of their mean miss on the clean face, for that precursor or else for others. Every site is taken to cover 0.2 nm², to match the calculated one, to ignore its neighbours and to trap each molecule that strikes it while it's empty. Desorption follows from that by detailed balance. “At once” marks a constant over kT/h, about 10¹³ s⁻¹, where this theory fails and no spread is given. A reaction's rate is how fast an unreacted site is converted for good, if that were its only reaction. A product can fall back until its by-product leaves, or until a further step uses it up, which is assumed to take a second. Only the time that a site spends unreacted is counted, so a rate can exceed that step's. The rate includes the wait for a molecule, so it can't exceed the collisions, and methods that all reach that limit may still differ on the barrier. Tunnelling, other conformers and a weakly bound molecule's free gliding are left out, so the spread isn't the whole error. These are single steps on an ideal face, and not rates of growth."}, "known_errors": ["This method's transition states missed our check against measurements: r²SCAN+rVV10 put 18 of 19, mostly of small molecules on silicon and metals, lower against the gas than experiments do, and was off by 0.38 eV on average (76% of their mean size, or 3.7 decades in a rate at 250 °C), and rev-vdW-DF2 by 0.30 eV (59%). A second check judged r²SCAN+rVV10's mean errors by pass marks that we fixed beforehand. Its measurements are mostly of small molecules, and its desorptions mostly of weakly bound ones, near 200 K. The 55 free-energy barriers to desorption from metals were 22% off, mostly too high, which passes, but is no better than guessing one value for all (rev-vdW-DF2 was 30% off, mostly too low, and misses). Without Au and Ag r²SCAN+rVV10's error is 32%, which would miss. The 31 on bare oxides and graphite were 18% off, which passes (rev-vdW-DF2 was 29% off, and misses). The 20 prefactors of desorption were 1.5 decades off, mostly too high, which only just passes, but is no better than guessing one value for all. The 16 free-energy barriers to a first reaction on metals were 26% off, mostly too low, which misses (rev-vdW-DF2 was 26% off, mostly too low, and misses). The 14 free-energy barriers to a layer's decomposition on metals were 51% off, mostly too high, which misses, and is no better than guessing one value for all (rev-vdW-DF2 was 50% off, and misses). The worst was four times too high, in a perfect layer that left its fragments no free site, and 3 more layers gave no value. The 10 chances that a precursor reacts at a collision were 4.2 decades off, too high in 8, which misses, and is no better than guessing one value for all (rev-vdW-DF2 was 4.0 decades off, too high in 8, and misses). About half of those references are our estimates from the dose that saturates a face, whereas the calculation is for its best site. The 12 chances that H₂ or CH₄ reacts at a collision with a metal were 1.6 decades off, too high in 12, which passes (rev-vdW-DF2 was 1.0 decades off, too high in 10, and passes). The 43 full layers' densities were 27% off, which misses. On metals the outcome was right for 42 of 43 molecules that react on heating, and 18 of 27 that leave whole, which misses. Another 5 of its slowest cases hadn't ended. No rate was checked for a precursor of Mo, Ru or Hf, on a native oxide, or for any precursor on a layer.", "The layer is one packing in a small periodic cell, on an ideal slab, and a missing molecule repeats in every cell. A real layer has a range of gaps, and boundaries and dirt, and can spread aside to make room. A co-reactant can also change it, as by hydrolysing a silane's remaining ligands. So these numbers don't say whether a real film grows. No barrier in a layer has been checked against a measurement.", "Forty cases on layers were searched again, from another seed and with twice the effort. In r²SCAN+rVV10, 76 bound states moved by 0.06 eV on average (5% of the binding), and three were lower by 0.2 to 0.9 eV. 126 reactions' tops moved by 0.15 eV (13% of their mean distance from the gas's level): 12 were lower by 0.2 to 1.3 eV, and 14 higher by 0.2 to 1.0. So the fastest rate at 250 °C moved over a hundredfold on 17 of 75 faces. Both searches share their potentials and their rules for sites, and can miss the same path.", "Outside the rates, energies are electronic ones, extrapolated to no smearing, with no zero-point, thermal or entropy terms and no spin–orbit coupling. They hold for this slab and coverage, and the slab's size wasn't varied for this case.", "These are calculated steps on ideal slabs, and no forecast of whether or where a film grows, even where the methods agree. A rule that we built on such steps called 22 of 50 published cases of selective deposition rightly (44%), where always saying “no selectivity” gets 25."], "on_the_full_layer": {"the_layer_alone": {"room_above_the_roomiest_site_Å": 2.2, "work_function_eV": 3.2, "dipole_e_Å": 1.43}, "binding": {"value": {"quantity": "adsorption energy of the whole precursor, which is negative where it binds", "eV": {"r²SCAN+rVV10": -0.39, "optB88-vdW": -0.49, "rev-vdW-DF2": -0.3}, "agreement": "The slab's 3 methods with dispersion agree on the sign, and span 0.19 eV, or 49% of r²SCAN+rVV10's value."}, "held_by": "no bond or hydrogen bond, going by distances", "shortest_distances_Å": {"its O to an inhibitor's H": 2.59}, "height_of_its_Ru_above_the_undisturbed_layer's_highest_heavy_atom_Å": 3.5, "bader_charge_of_the_bound_molecule_e": -0.02}, "reactions": [{"sort": "scission of its Ru–CO bond", "equation": "Ru(tmm)(CO)₃ → Ru(tmm)(CO)₂* + CO*"}, {"sort": "scission of its Ru–tmm bond", "equation": "Ru(tmm)(CO)₃ → Ru(CO)₃* + tmm*", "outcome": "Its products didn't keep their bonds as DFT relaxed them."}], "not_searched": ["No attack on the inhibitor was searched, since none of the usual sorts suits it and this precursor.", "The clean face's reaction Ru(tmm)(CO)₃ → C₇H₅O₃Ru* + H*, by C–H scission wasn't searched here."], "rates": {"celsius": [150, 250, 350], "gas_pressure_Pa": 10, "log10_collisions_with_a_site_per_second": [4.2, 4.2, 4.1], "the_whole_molecule": {"vibrations": "estimated", "entropy_of_adsorption_J_per_mol_K_at_250_C_and_1_bar": -184, "desorption": {"log10_rate_constant_per_second": {"r²SCAN+rVV10": ["at once", "at once", "at once"], "rev-vdW-DF2": ["at once", "at once", "at once"], "optB88-vdW": ["at once", "at once", "at once"]}}, "log10_share_of_sites_taken_if_it_did_not_react": {"r²SCAN+rVV10": [-10.0, -10.7, -11.1], "rev-vdW-DF2": [-11.1, -11.6, -11.9], "optB88-vdW": [-8.8, -9.8, -10.4], "spread": [2.3, 1.8, 1.5]}}, "reactions": [{"equation": "Ru(tmm)(CO)₃ → Ru(tmm)(CO)₂* + CO*"}]}}, "on_the_layer_with_one_molecule_missing": {"the_layer_alone": {"room_above_the_roomiest_site_Å": 3.0, "work_function_eV": 3.3, "dipole_e_Å": 1.35}, "binding": {"doubts": ["Some of these results are doubtful; see the notes after them."], "value": {"quantity": "adsorption energy of the whole precursor, which is negative where it binds", "eV": {"r²SCAN+rVV10": -0.61, "optB88-vdW": -0.76, "rev-vdW-DF2": -0.46}, "agreement": "The slab's 3 methods with dispersion agree on the sign, and span 0.30 eV, or 49% of r²SCAN+rVV10's value."}, "held_by": "no bond or hydrogen bond, going by distances", "shortest_distances_Å": {"its H to the face's Cu": 2.72}, "height_of_its_Ru_above_the_undisturbed_layer's_highest_heavy_atom_Å": 1.6, "bader_charge_of_the_bound_molecule_e": -0.07, "notes_on_the_results": {"doubts": ["The search moved inhibitors by up to 2.6 Å across the face, and the energies include that. No barrier to those moves was calculated, so the layer may block more than this shows."]}}, "reactions": [{"sort": "scission of its Ru–CO bond", "equation": "Ru(tmm)(CO)₃ → Ru(tmm)(CO)₂* + CO*"}, {"sort": "scission of its Ru–tmm bond", "equation": "Ru(tmm)(CO)₃ → Ru(CO)₃* + tmm*", "outcome": "Its products didn't keep their bonds as DFT relaxed them."}], "not_searched": ["No attack on the inhibitor was searched, since none of the usual sorts suits it and this precursor.", "The clean face's reaction Ru(tmm)(CO)₃ → C₇H₅O₃Ru* + H*, by C–H scission wasn't searched here."], "rates": {"celsius": [150, 250, 350], "gas_pressure_Pa": 10, "log10_collisions_with_a_site_per_second": [4.2, 4.2, 4.1], "the_whole_molecule": {"vibrations": "estimated", "entropy_of_adsorption_J_per_mol_K_at_250_C_and_1_bar": -184, "desorption": {"log10_prefactor_per_second_at_250_C": 17.6, "arrhenius_activation_energy_eV_at_250_C": {"r²SCAN+rVV10": 0.49, "optB88-vdW": 0.64}, "log10_rate_constant_per_second": {"r²SCAN+rVV10": [11.7, 12.8, "at once"], "rev-vdW-DF2": ["at once", "at once", "at once"], "optB88-vdW": [9.9, 11.4, 12.3]}}, "log10_share_of_sites_taken_if_it_did_not_react": {"r²SCAN+rVV10": [-7.4, -8.6, -9.4], "rev-vdW-DF2": [-9.2, -10.0, -10.6], "optB88-vdW": [-5.6, -7.2, -8.2], "spread": [3.6, 2.8, 2.4]}}, "reactions": [{"equation": "Ru(tmm)(CO)₃ → Ru(tmm)(CO)₂* + CO*"}]}}, "run_times": ["annealing of the layer with the learned potential PET-MAD and D3(BJ), 2 runs (156 to 164 atoms): 412 to 886 s each on 16 vCPUs (AMD EPYC).", "search for the precursor's poses on the layer with the learned potential PET-MAD and D3(BJ), 2 runs (173 to 181 atoms): 825 to 1,376 s each on 16 vCPUs (AMD EPYC, Intel Xeon).", "search for the precursor's reaction in the layer with the learned potential PET-MAD and D3(BJ), 4 runs (173 to 181 atoms): 2,950 to 4,527 s each on 16 vCPUs (AMD EPYC, Intel Xeon).", "r²SCAN+rVV10 relaxation of a molecule in the DFT code, with the learned potential PET-MAD choosing the steps (17 atoms): 42 s on 8 vCPUs (AMD EPYC).", "r²SCAN+rVV10 single point of a molecule in the DFT code, with a search for lower electronic states (17 atoms): 45 s on 8 vCPUs (AMD EPYC).", "r²SCAN+rVV10 relaxation, with the learned potential PET-MAD choosing the steps, 15 runs (156 to 181 atoms): 178 to 1,865 s each on 16 vCPUs (AMD EPYC, Intel Xeon).", "anneals by molecular dynamics, and relaxations with a learned potential, and not DFT, 6 runs (173 to 181 atoms): 86 to 164 s each on one shared H100.", "a run of the DFT code that needed more memory, 15 runs (173 to 181 atoms): 638 to 2,182 s each on 16 vCPUs (AMD EPYC, Intel Xeon).", "r²SCAN+rVV10 single point, with a search for lower electronic states, 3 runs (173 to 181 atoms): 947 to 2,456 s each on 32 vCPUs (AMD EPYC, Intel Xeon).", "r²SCAN+rVV10 single point, with a search for lower electronic states, 8 runs (156 to 181 atoms): 1,388 to 5,411 s each on 16 vCPUs (AMD EPYC, Intel Xeon).", "r²SCAN+rVV10 search for a saddle in the DFT code, with the learned potential PET-MAD choosing the steps, 4 runs (173 to 181 atoms): 584 to 1,871 s each on 16 vCPUs (AMD EPYC, Intel Xeon).", "r²SCAN+rVV10 held relaxation, with the learned potential PET-MAD choosing the steps, 3 runs (173 to 181 atoms): 292 to 744 s each on 16 vCPUs (AMD EPYC, Intel Xeon).", "rev-vdW-DF2 single point, with a search for lower electronic states, 7 runs (156 to 181 atoms): 598 to 1,649 s each on 16 vCPUs (AMD EPYC, Intel Xeon).", "optB88-vdW single point, with a search for lower electronic states, 3 runs (156 to 173 atoms): 838 to 1,109 s each on 16 vCPUs (AMD EPYC, Intel Xeon).", "rev-vdW-DF2 single point of a molecule in the DFT code, with a search for lower electronic states (17 atoms): 36 s on 8 vCPUs (AMD EPYC).", "optB88-vdW single point of a molecule in the DFT code, with a search for lower electronic states (17 atoms): 38 s on 8 vCPUs (AMD EPYC).", "rev-vdW-DF2 single point, with a search for lower electronic states, 4 runs (173 to 181 atoms): 426 to 492 s each on 32 vCPUs (AMD EPYC).", "optB88-vdW single point, with a search for lower electronic states, 8 runs (173 to 181 atoms): 472 to 848 s each on 32 vCPUs (AMD EPYC, Intel Xeon)."]}